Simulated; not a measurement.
{"formula": "BaCuPS4", "space_group": "I-4", "property": "Raman spectrum", "method": {"name": "harmonic modes at Γ, from force constants by displacements in r²SCAN+rVV10, and Born charges and Raman tensors by perturbation theory in r²SCAN, with Placzek's formula for a powder's areas at 532 nm and 300 K, off resonance", "program": "The DFT code, with our own scripts for the modes, their symmetries and their areas", "known_error": "In our tests on 40 insulators, half of 110 measured Raman lines were met within 1.4%, and nine in ten within 7%; the line of largest area was the one that is measured strongest in 8 of 10 crystals (whose spectra we took from memory), and no efficiency was set against a measured one."}, "notes": ["Strongest means of largest area. Widths aren't calculated, and a narrow line may stand taller.", "Only a few kinds of bond are examined in naming a mode's motion, so it may also stretch others.", "Copper's filled 3d levels lie too high in r²SCAN, which often makes the gap far too narrow, so the electrons' response may be several times too large.", "Stability away from Γ wasn't calculated.", "The remaining notes are on the crystal's structure and ground state.", "r²SCAN+rVV10 puts Cu's and Ag's filled d levels too high, so such a compound's gap is typically 0.6 to 1.1 eV too narrow, and can close."], "caution": "Some of these results are doubtful; see the notes after them.", "structure": {"cell": {"a": 6.807, "c": 7.751}, "sites": [["Ba", "2a", 0, 0, 0], ["Cu", "2b", 0, 0, 0.5], ["P", "2c", 0, 0.5, 0.25], ["S", "8g", 0.1367, 0.2659, 0.3714]], "relaxed_in": "r²SCAN+rVV10", "starting_structure": "a calculated one from the Alexandria database"}, "values": {"lines_allowed_by_symmetry": 13, "strongest_line_cm-1": 407, "strongest_line_percent_of_area": 49, "strongest_line_efficiency_1e-9_per_cm_per_sr": 3100, "total_efficiency_1e-9_per_cm_per_sr": 6200, "lines": [{"frequency_cm-1": 41, "symmetry": "E", "area_percent_of_strongest": null, "kinetic_energy_and_motion": "S 83%"}, {"frequency_cm-1": 69, "symmetry": "B", "area_percent_of_strongest": 4, "kinetic_energy_and_motion": "Ba 56%, Cu 29%"}, {"frequency_cm-1": 106, "symmetry": "E", "area_percent_of_strongest": 11, "kinetic_energy_and_motion": "Ba 45%, Cu 40%"}, {"frequency_cm-1": 122, "symmetry": "B", "area_percent_of_strongest": 1, "kinetic_energy_and_motion": "Cu 49%, S 40%"}, {"frequency_cm-1": 130, "symmetry": "A", "area_percent_of_strongest": 8, "kinetic_energy_and_motion": "S 100%"}, {"frequency_cm-1": 186, "symmetry": "E", "area_percent_of_strongest": "<1", "kinetic_energy_and_motion": "S 52%, Cu 28%"}, {"frequency_cm-1": 225, "symmetry": "B", "area_percent_of_strongest": 4, "kinetic_energy_and_motion": "S 76%, P 23%"}, {"frequency_cm-1": 245, "symmetry": "A", "area_percent_of_strongest": "<1", "kinetic_energy_and_motion": "S 100%"}, {"frequency_cm-1": 324, "symmetry": "B", "area_percent_of_strongest": 22, "kinetic_energy_and_motion": "S 94%"}, {"frequency_cm-1": 332, "symmetry": "E", "area_percent_of_strongest": 44, "kinetic_energy_and_motion": "S 80%"}, {"frequency_cm-1": 407, "symmetry": "A", "area_percent_of_strongest": 100, "kinetic_energy_and_motion": "S 100%"}, {"frequency_cm-1": 475, "symmetry": "B", "area_percent_of_strongest": 2, "kinetic_energy_and_motion": "P 58%, S 42%; stretches P–S"}, {"frequency_cm-1": 515, "symmetry": "E", "area_percent_of_strongest": 6, "kinetic_energy_and_motion": "P 62%, S 38%; stretches P–S"}], "optical_modes_by_where_symmetry_allows_them": {"Raman": "3A", "Raman and infrared": "5B + 5E"}, "mean_electronic_permittivity": 5.27}, "ground_state": {"method": "r²SCAN+rVV10", "program": "dft", "energy_above_hull_meV_per_atom": 128, "magnetic_order": "none"}, "notes_on_the_results": {"notes": ["Its lines under 50 cm⁻¹ aren't counted among the strongest, in the shares or in the efficiencies. They lie close to the laser's own line, and their areas go nearly as the inverse square of an unsure frequency. As calculated, and in percent of the strongest line above 50 cm⁻¹, the area is 60 at 41 cm⁻¹.", "In the vibration at 407 cm⁻¹, with the largest move of an atom taken as 0.1 Å, the first-order changes of length include +0.10 Å for P–S (2.07 Å long) and −0.08 Å for Cu–S (2.27 Å long).", "With a least direct gap of only 2.31 eV in r²SCAN+rVV10, the Raman strengths are rough, and in our test a gap of 1.2 eV gave ZnO the wrong strongest line. They grow fast as a gap narrows, so any error in the gap shows in them, and a laser of 2.33 eV that is near the real gap, or above it, gives other strengths, by resonance.", "Polar modes are given at their transverse frequencies, with only the Raman area that is scattered within about 15 cm⁻¹ of those. Their longitudinal and oblique waves scatter at other frequencies, up to 541 cm⁻¹, and are left out of the lines, the total and the shares."]}, "run_times": {"this_property": ["r²SCAN+rVV10 finite-difference Γ-point phonons with their ground state (7 atoms, 96 k-points): 21 s on 16 vCPUs (AMD EPYC).", "r²SCAN DFPT permittivity and Born charges with their ground state (7 atoms, 96 k-points, further k-points of its own for the field's response): 9 s on 16 vCPUs (Intel Xeon).", "r²SCAN DFPT Raman tensors and χ⁽²⁾ with their ground state (7 atoms, 4×4×4 k-mesh, further k-points of its own for the field's response): 44 s on 16 vCPUs (Intel Xeon).", "Together these used 20 vCPU-minutes."]}}